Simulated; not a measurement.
{"formula": "In2GeTe", "space_group": "I-42d", "property": "refractive index and optical absorption", "method": {"name": "r²SCAN+rVV10 by independent particles, moved to HSE06's gap, without excitons, local fields, phonons or spin–orbit coupling", "program": "dft", "known_error": "In our tests on 54 crystals with direct gaps over 1.2 eV, it missed the refractive index measured below the gap by 3% on average, while Abbe numbers were about a quarter too high, and absorption near the edge was often only half the measured."}, "notes": ["The remaining notes are on the crystal's structure and ground state.", "The ground state's two gaps alone don't show whether spin–orbit coupling has inverted the bands.", "With spin–orbit coupling a gap in r²SCAN+rVV10 is usually too narrow, unless the bands are inverted, so it needn't be nearer the real one than the gap without."], "caution": "Some of these results are doubtful; see the notes after them.", "structure": {"cell": {"a": 6.358, "c": 12.748}, "sites": [["In", "8d", 0.206, 0.25, 0.125], ["Ge", "4a", 0, 0, 0], ["Te", "4b", 0, 0, 0.5]], "relaxed_in": "r²SCAN+rVV10", "starting_structure": "a calculated one from the Alexandria database"}, "values": {"refractive_index_at_long_wavelengths": 3.62, "electronic_permittivity": 13.1, "refractive_index_at_589_nm": 4.65, "refractive_index_at_589_nm_by_polarisation": {"across c": 4.6, "along c": 4.76}, "birefringence_at_long_wavelengths": 0.019, "birefringence_at_589_nm": 0.156, "abbe_number": null, "onset_of_direct_absorption_at_1_per_μm_eV": 0.61, "onset_above_band_gap_eV": 0.11, "onset_of_direct_absorption_at_10_per_μm_eV": 1.82, "direct_absorption_at_589_nm_per_μm": 34, "efficiency_of_an_ideal_solar_cell_0.5_μm_thick_by_direct_absorption_percent": 13.4}, "ground_state": {"method": "r²SCAN+rVV10", "program": "dft", "energy_above_hull_meV_per_atom": 6, "magnetic_order": "none"}, "notes_on_the_results": {"notes": ["Every transition is moved up by 0.25 eV, which makes the least direct gap 0.49 eV, as in HSE06. That is also its band gap.", "The transition across r²SCAN+rVV10's least direct gap, at Γ, is allowed: its Kane energy 2|p|²/m is 9.8 eV, as a mean over polarisations (15 across c and 0.00 along c). That is summed over the 2 transitions within about 0.03 eV of the lowest. Another strong transition lies only 0.09 eV higher, and isn't counted.", "Some polarisation reaches 1 per μm at 0.57 eV, and at 0.68 eV all of them do, a spread of 0.12 eV. By axis, it is first reached at 0.57 eV across c and 0.68 eV along c.", "Up to 7 eV, the mean ε₂, smoothed, has peaks of 14 at 2.2 eV and 18 at 4.2 eV.", "Light of 589 nm lies above the direct gap, so the index there is the real part of a complex one, which we haven't tested and which can change fast with the wavelength. The mean index doesn't rise from 656 nm to 486, where it is 4.45 and 3.54, so it has no Abbe number.", "Sunlight (AM1.5G) offers 66.8 mA/cm² above the band gap of 0.49 eV, of which a film 500 nm thick on a mirror, with no reflection at its front, absorbs 61.5. With only the radiative loss of a perfect absorber with that gap, a film's efficiency would be 13.4%. That is as uncertain as the absorption near the edge.", "The shift exceeds the gap that it corrects, so the strength of the absorption near the edge is uncertain. If p, d or f levels of Te form a band edge, spin–orbit coupling mixes them, which can shrink the spread between polarisations.", "Spin–orbit coupling, which is left out, narrows the least direct gap by 0.18 eV, and may move the onsets by as much. A solar cell's efficiency could be far from this one.", "Spin–orbit coupling may invert these bands, which would make this spectrum's edge false.", "The onsets share the error of HSE06's gap. In our tests on 27 semiconductors to which it gave under 1 eV, HSE06 missed the measured gap by 0.2 eV on average.", "The remaining notes are on the crystal's structure and ground state.", "In r²SCAN+rVV10, a gap as narrow as this crystal's is often half the real one, or less."]}, "run_times": {"this_property": ["HSE06 single point with band energies, 2 runs (8 atoms, 75 k-points): 56 s (bands at 1 k-point) and 1.7 min (bands at 3 k-points) on 16 vCPUs.", "r²SCAN+rVV10 single point with independent-particle optics, 2 runs (8 atoms, 147 k-points): 31 s (1 k-point for the optics, 12 empty bands) and 4.1 min (45 empty bands) on 4 vCPUs (AMD EPYC).", "Together these used 61 vCPU-minutes."]}}